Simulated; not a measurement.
{"formula": "La3YCu4", "space_group": "P4/mmm", "property": "optical response and colour of a metal", "method": {"name": "r²SCAN", "program": "dft", "known_error": "In our tests on 21 metals, its reflectance near 633 nm missed the measured one by 4 percentage points in the median, but by 19 to 28 in copper, TiN and AuAl₂, and in an earlier test by 38 in VN."}, "notes": ["The spectrum is that of independent particles, without local fields or spin–orbit coupling. The free electrons' damping isn't calculated, but taken as 0.1 eV. The transitions between bands are smeared by 0.1 eV, and their lifetimes, which would smooth peaks and dips, are left out.", "A reflectance is a flat surface's at normal incidence, and the colour is that of its mirror reflection in daylight. They and ε are means over polarisations. The film is free-standing and has that mean ε, and the sunlight is AM1.5G. The sphere is far smaller than the wavelength, and a value for a range is a mean over photon energy. The dip is the lowest clear local minimum from 390 to 750 nm, and its place is only rough.", "r²SCAN puts the filled d bands of Cu too high, so any transitions from them begin too low, in a true metal by some tenths of an eV. r²SCAN misplaces the f levels of La, so the transitions from or to them are unreliable.", "The lowest plasmon is taken as the first energy at which ε₁ rises through zero with an ε₂ under 2, or under 5 if that zero is sharp. The strongest peak of energy loss can lie far higher. Over 8 eV ε₁ often grazes zero, so the plasmon can be many eV wide, and another zero could have counted. Its energy hasn't been tested against measurement."], "values": {"unscreened_plasma_energy_of_free_electrons_eV": 4.92, "least_unscreened_plasma_energy_over_polarisations_eV": 4.25, "polarisation_of_plasmon_and_onset": "across c", "lowest_plasmon_eV": 11.63, "interband_onset_eV": null, "reflectance_percent": {"450 nm": 54, "550 nm": 45, "633 nm": 50, "650 nm": 51}, "permittivity_at_633_nm": {"ε1": -2.3, "ε2": 12}, "dip_in_reflectance": {"wavelength_nm": 560, "reflectance_percent": 45}, "interband_ε2": {"0.5 eV": 41, "0.75 eV": 31, "1 eV": 24, "1.25 eV": 19, "1.5 eV": 14, "2 eV": 12, "3 eV": 8.8, "5 eV": 8.1}, "plasmonic_quality_−ε1/ε2_at_633_nm": 0.19, "colour_CIELAB": {"L*": 74, "a*": 2, "b*": -5, "C*": 6}, "sunlight_absorbed_by_an_opaque_piece_percent": 41, "daylight_through_a_10_nm_film_percent": 33, "width_of_hyperbolic_range_eV": 0.0, "absorption_of_a_small_sphere_in_water_um2_per_um3": {"400 to 700 nm": 22, "700 to 1350 nm": 7.5}, "mean_interband_ε2_from_800_to_2500_nm": 25}, "structure": {"cell": {"a": 3.591, "c": 14.461}, "sites": [["La", "1a", 0, 0, 0], ["La", "2g", 0, 0, 0.2557], ["Y", "1b", 0, 0, 0.5], ["Cu", "2h", 0.5, 0.5, 0.1274], ["Cu", "2h", 0.5, 0.5, 0.3923]], "relaxed_in": "r²SCAN", "starting_structure": "a calculated one from the Alexandria database"}, "ground_state": {"method": "r²SCAN", "program": "dft", "energy_above_hull_meV_per_atom": 49, "magnetic_order": "none"}, "notes_on_the_results": {"notes": ["The free electrons' plasma energy is 4.92 eV (5.2 across c and 4.2 along c). The plasmon is given for light polarised across c, where the crystal conducts best. That polarisation's ε₁ first rises through zero at 2.18 eV, but with an ε₂ of 13 that is too damped to count as a plasmon. The lowest zero that is sharp, or has little loss, is the plasmon at 11.63 eV.", "Up to 8 eV, the mean ε₂ of the transitions between bands has local peaks of 15 at 2.5 eV and 9.4 at 4.6 eV. For light polarised across c, the ε₂ of the transitions between bands is already over 1 at 0.3 eV, the lowest energy that is looked at, so no onset is given. A clear window, in which it stays under 1 just above the plasmon, is looked for only where the plasmon lies under 5 eV.", "At 633 nm, depending on the polarisation, it reflects 49% across c and 51% along c, a contrast of 2 points.", "The absorption of a small sphere of it in water has no strong, clear peak between 0.5 and 5 eV, but rises to 64 μm² per μm³ by 5 eV. The sphere's plasmon needs ε₁ near −3.5 and a small ε₂.", "From 3.54 eV to 3.75 eV, ε₁ is negative for one polarisation and positive for another, and that is the widest of several such stretches. But to count as hyperbolic it has to be larger in size than ε₂ in both, and no such range is 0.05 eV wide. Within that stretch it comes nearest at 3.64 eV, where ε is 0.23 + 8.2i across c and −1.1 + 8.9i along c."]}, "run_times": {"this_property": ["r²SCAN single point with independent-particle optics (8 atoms, 288 k-points, 157 bands, k·p interpolation between the k-points): 67 s on 4 vCPUs (AMD EPYC)."]}}